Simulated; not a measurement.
{"formula": "Na2Cr2TiS6", "space_group": "C2/m", "property": "band gap", "method": {"name": "HSE06, without phonons or spin–orbit coupling", "program": "dft", "known_error": "In our tests on 44 magnetic insulators of 3d metals, HSE06 missed the measured gap, mostly an edge of absorption, by 0.7 eV on average, and was usually too wide."}, "notes": ["Whether the gap is direct is judged in the zone of the magnetic cell, which is twice as large as the crystal's primitive cell and folds its bands.", "HSE06 can open a false gap in a magnetic chalcogenide, pnictide or intermetallic compound of V, Cr, Fe, Co or Ni that is really a metal, or make a real gap far too wide: in one of our tests three times the measured one.", "The remaining notes are on the crystal's structure and ground state.", "r²SCAN can choose the wrong magnetic order, or give one to a crystal that really has none."], "structure": {"cell": {"a": 6.066, "b": 10.448, "c": 6.987, "beta": 106.52}, "sites": [["Na", "4g", 0, 0.1668, 0], ["Cr", "4h", 0, 0.3342, 0.5], ["Ti", "2c", 0, 0, 0.5], ["S", "4i", 0.2675, 0, 0.2967], ["S", "8j", 0.2343, 0.1683, 0.7006]], "relaxed_in": "r²SCAN", "starting_structure": "a calculated one from the Alexandria database"}, "values": {"band_gap_eV": 1.81, "gap_type": "indirect", "least_direct_gap_eV": 1.86}, "ground_state": {"method": "r²SCAN", "program": "dft", "energy_above_hull_meV_per_atom": 0, "band_gap_eV": 1.17, "magnetic_order": "antiferromagnetic"}, "run_times": {"this_property": ["HSE06 single point with band energies (22 atoms, 24 k-points, bands at 4 k-points, spin-polarised): 58 s on 16 vCPUs (AMD EPYC)."]}}